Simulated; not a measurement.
{"formula": "DyPdIn", "space_group": "P-62m", "property": "surface energy and work function", "of": {"face": "(1 0 -1 0)", "terminations": ["In, with Pd at 0.49 Å beneath it as cut", "DyPdIn, with In at 1.73 Å beneath it as cut"]}, "method": {"name": "r²SCAN on a slab", "program": "our DFT code", "known_error": "In our r²SCAN tests, work functions were 0.2 eV too low on average and up to 0.7 (37 faces of 16 crystals), and five elements' mean surface energies within 21% of measurement; compounds' are untested."}, "notes": ["The surface stress is rough: in our test on one face of a metal, it went from 0.8 to 1.9 N/m with the mesh and the thickness.", "The slab's two sides differ, so its energy and stress are their means, and any pair of numbers is in the order of the terminations.", "The slab is bare and stoichiometric. A learned potential (PET-OMat) chose its cut and starting positions, from which r²SCAN relaxed it, with its middle held. A reconstruction may have been missed, and no other thickness was tried.", "The remaining notes are on the crystal's structure and ground state.", "Dy is calculated as trivalent, with its 4f electrons held in the core, so their moment and levels are left out. Its PAW file is pslibrary's, regenerated with an added f projector that was set by agreement with VASP."], "caution": "The crystal's structure or ground state is in some doubt; see the notes after the results.", "structure": {"cell": {"a": 7.681, "c": 3.797}, "sites": [["Dy", "3f", 0.4079, 0, 0], ["Pd", "1a", 0, 0, 0], ["Pd", "2d", "1/3", "2/3", 0.5], ["In", "3g", 0.7403, 0, 0.5]], "relaxed_in": "r²SCAN", "starting_structure": "a calculated one from the Open Quantum Materials Database", "slab": {"atoms": 18, "thickness_A": 13.3, "surface_cell": {"a": 3.8, "b": 7.68, "gamma": 90.0}}}, "values": {"mean_surface_energy_J_per_m2": 1.33, "work_function_eV": [4.23, 3.81], "mean_tensile_surface_stress_averaged_over_directions_N_per_m": 1.1, "outer_atoms_move_out_from_slab_middle_A": [{"In": 0.07}, {"Pd": -0.14, "In": 0.21, "Dy": -0.21}]}, "ground_state": {"method": "r²SCAN", "program": "our DFT code", "energy_above_hull_meV_per_atom": 0, "magnetic_order_without_4f_moments": "none"}, "notes_on_the_results": {"notes": ["The cut breaks 13.7 Dy–In (3.34 Å), 10.3 Dy–Pd (3.00 to 3.13 Å) and 10.3 Pd–In (2.75 to 2.88 Å) bonds per nm², for the two new faces together.", "Another cut of this face gives 1.32 J/m².", "The remaining notes are on the crystal's structure and ground state.", "Learned potentials relaxed some other structures of this formula and put them higher, and DFT didn't calculate them, so one may still be lower."]}, "run_times": {"this_property": ["The learned potential PET-OMat, first guess at the structure, which DFT may not use (9 atoms): 7 s on 4 vCPUs (AMD EPYC).", "The learned potential PET-OMat, screening and relaxations of candidate slabs, 3 runs (at most 112 atoms): from 43 s (1 face) to 2.4 min (10 faces) on 16 vCPUs, summing to 4.0 min.", "Our DFT code, r²SCAN relaxation in a fixed cell, 5 runs (cell with vacuum): from 27 s (18 atoms, 50 k-points, 4 steps) to 86 s (36 atoms, 25 k-points, 5 steps) on 16 vCPUs (AMD EPYC), summing to 4.6 min.", "Our DFT code, r²SCAN single point, 6 runs: from 56 s (27 atoms, 75 k-points, cell with vacuum) to 80 s (36 atoms, 49 k-points, cell with vacuum) on 16 vCPUs (AMD EPYC), summing to 6.8 min.", "Our DFT code, r²SCAN single point, 3 runs (9 atoms): from 2.6 min (1,200 k-points) to 2.7 min (1,176 k-points) on 4 vCPUs (AMD EPYC), summing to 8.1 min.", "Together these used 4.6 vCPU-hours.", "These runs were for 5 cuts of its faces together."]}}